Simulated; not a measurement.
{"material": "amorphous B₅₅C₄₅ at 1.719 g/cm³", "nominal_atomic_percent": {"B": 55.0, "C": 45.0}, "how_its_cells_were_made": "Learned potentials (NEPs) cooled 6 melts of about 100 atoms (starting temperature 2900 to 3300 K) at 6.3 to 7.2 K/ps, at the stated density. Of several coolings of each, the amorphous one of lowest energy was annealed by the learned potential PET-MAD. The amorphous ones were 6 from NEP89. VASP, in r²SCAN+rVV10 without spin, then relaxed each glass's atoms at 0 K. Springs hindered gas molecules from forming while it was hot. The density is an input. So fast a quench leaves far more dangling bonds than a real film has, and the composition may really crystallise or unmix.", "remarks": ["Some of these results are doubtful; see the notes after them."], "cell": "Number 4 of 4. One cell's values scatter about the glass's.", "atoms_in_the_cell": {"B": 54, "C": 44}, "structure": {"method": "A learned potential's quench, last relaxed in r²SCAN+rVV10 by our DFT code.", "cubic_cell_side_angstrom": 10.242, "positions_angstrom": {"B": [[7.46, 8.76, 1.53], [5.32, 3.58, 5.76], [0.06, 1.13, 3.98], [1.56, 8.57, 5.59], [0.75, 6.07, 2.49], [9.92, 1.45, 8.63], [7.24, 3.74, 6.36], [2.98, 3.53, 7.27], [0.45, 0.78, 5.58], [6.53, 6.76, 8.12], [1.19, 2.13, 6.82], [0.04, 1.01, 2.38], [0.37, 7.26, 3.78], [2.03, 6.82, 1.66], [7.68, 5.66, 5.82], [7.68, 1.28, 2.07], [1.87, 4.14, 4.97], [9.42, 6.93, 2.36], [3.56, 9.68, 2.9], [10.02, 9.23, 1.05], [0.13, 6.86, 6.47], [0.62, 4.37, 3.33], [8.88, 1.47, 3.22], [5.28, 3.91, 8.06], [9.1, 4.31, 3.85], [2.52, 7.86, 8.12], [3.75, 8.53, 0.89], [4.91, 5.2, 5.43], [0.47, 0.53, 0.78], [3.7, 5.01, 4.12], [1.25, 10.08, 7.8], [2.24, 1.65, 9.27], [3.31, 1.25, 1.47], [8.8, 2.74, 4.47], [1.76, 9.47, 0.25], [7.92, 1.03, 0.25], [9.63, 1.86, 6.45], [9.62, 5.0, 2.19], [7.83, 4.54, 2.03], [6.59, 4.26, 3.76], [1.11, 5.73, 4.3], [7.5, 2.74, 1.09], [5.92, 2.24, 2.1], [8.28, 6.0, 3.24], [1.62, 1.63, 3.22], [5.59, 0.19, 1.39], [8.54, 2.14, 7.62], [0.39, 8.15, 8.9], [9.28, 2.03, 1.15], [5.78, 6.51, 2.37], [8.37, 7.51, 9.97], [3.83, 2.16, 3.85], [5.44, 2.23, 10.1], [9.01, 3.67, 1.32]], "C": [[1.5, 8.33, 4.0], [6.73, 3.64, 7.8], [1.9, 7.31, 6.73], [4.31, 5.97, 2.7], [4.54, 3.01, 9.09], [10.05, 6.42, 5.05], [9.47, 1.09, 10.06], [8.94, 8.12, 1.26], [5.8, 7.63, 0.16], [7.01, 2.2, 9.84], [4.46, 7.86, 9.93], [7.14, 0.01, 1.28], [4.24, 6.05, 6.61], [6.0, 7.97, 1.69], [3.34, 6.13, 1.9], [6.85, 5.45, 2.7], [4.0, 7.46, 8.62], [1.83, 3.34, 6.29], [4.91, 6.75, 7.76], [1.62, 8.95, 8.91], [3.05, 3.54, 3.69], [9.11, 6.91, 7.51], [3.09, 1.01, 3.06], [7.43, 2.69, 8.52], [5.92, 2.86, 3.51], [1.09, 9.86, 6.27], [2.22, 8.38, 1.42], [4.85, 1.57, 1.15], [6.48, 4.67, 5.29], [1.72, 3.25, 3.28], [8.79, 5.69, 4.75], [2.83, 6.36, 6.11], [4.33, 4.33, 6.88], [3.25, 2.76, 8.68], [4.8, 9.17, 1.92], [9.39, 7.43, 8.83], [6.87, 7.24, 9.58], [5.12, 2.54, 4.59], [2.52, 5.71, 4.9], [2.18, 0.84, 0.39], [7.77, 6.47, 7.15], [8.44, 2.71, 6.04], [2.31, 8.75, 2.98], [1.16, 1.37, 8.18]]}}, "density": {"method": "It's an input.", "g_per_cm3": 1.72}, "pressure": {"method": "The static pressure at that density, in r²SCAN+rVV10 by our DFT code.", "known_error": "It was within 1.5 GPa of VASP's in 19 films. It depends on the quench, and isn't a prediction of a deposited film's stress.", "gpa": -6.9}, "thermal_conductivity": {"method": "Calculated by the harmonic theory of Allen and Feldman, in r²SCAN+rVV10 without spin, by our plane-wave PAW DFT code. That relaxed the cell's atoms again at its volume, to 0.003 eV/Å, and found its force constants by perturbation theory, at 500 eV and the k-point (¼, ¼, ¼). They were interpolated to 4×4×4 wavevectors. The long-ranged forces of the Born charges are left out in this cell, and the levels there are smeared by 0.05 eV. A mode's diffusivity sums its couplings to the others by the heat flux, and we gave that sum's delta function a Gaussian's standard deviation of 2.2 meV, which is four spacings of the lower half of the modes. The modes have Bose–Einstein statistics, and the structure is frozen at every temperature. Anharmonicity, the long free paths of sound waves, any electrons' heat and a film's interfaces are left out.", "known_error": "It failed its check, and can read far too low. For 17 films of silicon nitride, silicon and carbon at room temperature, it gave a median 0.7 of the measured value, and 0.4 to 1.0 for eight in ten. It told them apart no better than one constant does. Hydrogenated silicon came out at a third of the measured value, and a bulk diamond-like carbon at under a tenth. Three carbon films read 0.8 to 1.5 at room temperature, and 0.4 to 0.9 at 100 K.", "cautions": ["Some of these results are doubtful; see the notes after them."], "at_300_k_w_per_m_k": 1.26, "along_x_y_and_z_at_300_k_w_per_m_k": [1.47, 0.968, 1.35], "by_temperature_w_per_m_k": {"100 K": 0.373, "150 K": 0.645, "200 K": 0.894, "250 K": 1.1, "300 K": 1.26, "400 K": 1.49, "500 K": 1.62, "600 K": 1.71}, "notes_on_the_results": {"cautions": ["In this cell, halving or doubling the Gaussian changes the value at 100 K by 18%.", "Its response to a field was very uneven, or off by over 10% by the program's estimate, so it was run again without the field."]}}, "notes_on_the_results": {"remarks": ["At this density 2 of the 6 melts ended with a large hole, or with no network that runs through the cell in all three directions, and are left out.", "The cells that count have small voids, as 4% of their volume lies over 2.5 Å from any atom."]}, "run_times": ["r²SCAN+rVV10 relaxation, perturbation theory with a field and Allen–Feldman sums in our DFT code (98 atoms): 482 s on 16 vCPUs (AMD EPYC).", "r²SCAN+rVV10 relaxation, perturbation theory and Allen–Feldman sums in our DFT code (98 atoms): 363 s on 16 vCPUs (AMD EPYC)."]}